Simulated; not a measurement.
{"formula": "LaGdZn2As2O2", "space_group": "P4mm", "property": "refractive index and optical absorption", "method": {"name": "r²SCAN by independent particles, moved to HSE06's gap, without excitons, local fields, phonons or spin–orbit coupling", "program": "dft", "known_error": "We have no test on magnets, and in our tests on 54 other crystals with direct gaps over 1.2 eV, it missed the refractive index measured below the gap by 3% on average."}, "notes": ["In a magnet one shift for all transitions is crude, and those within an ion's own shell, which colour many such crystals, are missing. r²SCAN misplaces the f levels of La and Gd, so the transitions from or to them are unreliable.", "The onsets share the error of HSE06's gap. In our tests on 150 semiconductors to which it gave 1 to 4 eV, HSE06 missed the measured gap by 0.3 eV on average, and was up to about 1 eV too narrow in ionic ones.", "The remaining notes are on the crystal's structure and ground state.", "r²SCAN can choose the wrong magnetic order, or give one to a crystal that really has none."], "caution": "Some of these results are doubtful; see the notes after them.", "values": {"refractive_index_at_long_wavelengths": 2.97, "electronic_permittivity": 8.84, "refractive_index_at_589_nm": 3.32, "refractive_index_at_589_nm_by_polarisation": {"across c": 3.41, "along c": 3.12}, "birefringence_at_long_wavelengths": 0.174, "birefringence_at_589_nm": 0.297, "abbe_number": null, "onset_of_direct_absorption_at_1_per_μm_eV": 2.44, "onset_above_band_gap_eV": 0.91, "onset_of_direct_absorption_at_10_per_μm_eV": 3.06, "direct_absorption_at_589_nm_per_μm": 0.54, "efficiency_of_an_ideal_solar_cell_0.5_μm_thick_by_direct_absorption_percent": 13.5}, "structure": {"cell": {"a": 4.029, "c": 9.021}, "sites": [["La", "1a", 0, 0, 0], ["Gd", "1b", 0.5, 0.5, 0.2599], ["Zn", "2c", 0.5, 0, 0.6297], ["As", "1a", 0, 0, 0.457], ["As", "1b", 0.5, 0.5, 0.8033], ["O", "2c", 0.5, 0, 0.1397]], "relaxed_in": "r²SCAN", "starting_structure": "a calculated one from the Open Quantum Materials Database"}, "ground_state": {"method": "r²SCAN", "program": "dft", "energy_above_hull_meV_per_atom": 6, "magnetic_order": "antiferromagnetic"}, "notes_on_the_results": {"notes": ["Every transition is moved up by 0.44 eV, which makes the least direct gap 1.53 eV, as in HSE06. That is also its band gap.", "The transition across r²SCAN's least direct gap is weak: its Kane energy 2|p|²/m is 0.07 eV, as a mean over polarisations (0.10 across c and 0.00 along c). That is summed over the 2 transitions within about 0.03 eV of the lowest. The first transition at that point whose mean Kane energy is 1 eV or more lies 1.09 eV higher.", "Direct absorption that is under 1 per μm, but can still matter in a thick piece, begins at the least direct gap of 1.53 eV.", "Some polarisation reaches 1 per μm at 2.20 eV, and at 2.73 eV all of them do, a spread of 0.53 eV. By axis, it is first reached at 2.20 eV across c and 2.73 eV along c.", "Up to 9 eV, the mean ε₂, smoothed by 0.1 eV, has a peak of 19 at 4.0 eV.", "Light of 589 nm lies above the direct gap, so the index there is the real part of a complex one, which we haven't tested and which can change fast with the wavelength. The mean index rises by 0.3751 from 656 to 486 nm, for an Abbe number of 6.2, which doesn't count, since the crystal absorbs at or near those wavelengths.", "Sunlight (AM1.5G) offers 28.0 mA/cm² above the band gap of 1.53 eV, of which a film 500 nm thick on a mirror, with no reflection at its front, absorbs 12.1. With only the radiative loss of a perfect absorber with that gap, a film's efficiency would be 13.5%.", "The remaining notes are on the crystal's structure and ground state.", "At its size, the gap in r²SCAN is typically 20 to 40% too narrow, by our tests, and can be under half the real one."]}, "run_times": {"this_property": ["HSE06 single point, 2 runs (16 atoms, 32 k-points, spin-polarised): 25 to 47 s each on 16 vCPUs.", "PBEsol+U single point (16 atoms, 8 k-points, spin-polarised): 10 s on 4 vCPUs (AMD EPYC).", "r²SCAN single point with independent-particle optics (16 atoms, 128 k-points, 201 bands, k·p interpolation between the k-points, spin-polarised): 8.1 min on 4 vCPUs (Intel Xeon).", "r²SCAN single point with independent-particle optics (16 atoms, 128 k-points, 1 k-point for the optics, 71 empty bands, spin-polarised): 3.9 min on 4 vCPUs (Intel Xeon).", "Together these used 68 vCPU-minutes."]}}